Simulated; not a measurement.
{"property": "migration barrier of a dopant or an impurity", "host": "BeO", "host_structure": "wurtzite", "guest": "Au", "defect": "interstitial Au", "charge": 1, "unpaired_electrons": 0, "choice_of_charge": "A rough first look in r²SCAN tried the charges +3, +1 and −1. This one was taken as the lowest of those over part of the gap. It needn't be the stable one at a given Fermi level.", "definition": "The highest point of the lowest path that was found on which the guest can travel without end in at least one direction, counted from the defect's lowest form (a form is a relaxed local minimum), at a fixed charge and spin. As for diffusion in equilibrium, the path needn't pass through that form, though a guest that starts there has to get out of it first. The guest may take a host atom's site while that atom stays beside it (within 3.3 Å for the lowest form, unless the path has a lower one, and about 4.6 Å on the way, or 0.3 Å more in the larger cell). It leaves out the energy to form the defect, and any trapping at others.", "method": "Plane-wave PAW DFT in our DFT code, on the host's r²SCAN lattice, with the supercell fixed and all atoms free. Forms were relaxed from many starts and joined by climbing-image elastic bands, in r²SCAN at 420 eV, in 144 sites with one mean-value k-point. The search then went on from its low forms and hops in 432 sites with the Γ point. In all it took 162 relaxations and 125 bands in r²SCAN. r²SCAN's barrier is from single points on the deciding structures, at 520 eV with one mean-value k-point. HSE06's adds to each of those the change from r²SCAN to HSE06 in the 144-site cell, where both relaxed the forms and the bands. HSE06 had no search of its own. The barrier has no spin polarisation. Single points at 420 eV, with the searches' k-points, then tested the lowest form and the highest saddle against r²SCAN's triplet and, if that lay under 2.5 eV above, against a start with opposite spins. Warnings about magnetism can come from those. A charged cell has a uniform background, and no correction, which would nearly cancel in a barrier. There is no zero-point, thermal, spin–orbit or added dispersion term.", "known_errors": "Against measured barriers of interstitials, r²SCAN missed 13 in covalent semiconductors, mostly silicon, by 0.11 eV on average (at worst 0.75 too low); 5 of H, Li and He in TiO₂, SnO₂ and In₂O₃ by 0.42 eV on average (at worst 1.15 too low); and 10 loosely measured ones, most in nitrides, by 0.43 eV on average (at worst 1.15 too low). HSE06 did about as well. None was of a halogen or in HfO₂, ZrO₂ or Al₂O₃, and a measured barrier can include trapping or be along a harder direction. The search can miss a lower form or path. A second one, with other random starts and twice the effort, moved 3 of 97 barriers by over 0.1 eV. VASP, on the same structures, came within 0.02 eV of 18 r²SCAN barriers of closed-shell defects in hosts with a gap, on average, and 0.11 at worst.", "migration_barrier_eV": {"r2SCAN": 1.17, "HSE06": 1.08}, "r2SCAN_barrier_is_for_travel": "within the (0 0 1) plane", "directions": {"about": "These are r²SCAN's as relaxed, and those by extent count from form A. Directions and planes are in the conventional cell, and stand for their equivalents, which together may span more dimensions than one path does. All but the lowest had a lighter search, and so are upper bounds.", "r2SCAN_barriers_by_extent_of_travel_eV": {"within the (0 0 1) plane": 1.17, "in all three dimensions": 1.32}}, "path": {"about": "Structures and energies here are r²SCAN's as relaxed, before the final single points, and energies count from form A. A letter stands for all of a form's copies by symmetry, and a hop may be taken either way. Up to five of the lowest forms are listed, with those on the path. Other atoms than those named may lie well off their sites.", "forms": {"A": {"r2SCAN_energy_eV": 0.0, "is": "Au 0.9 Å from a site of Be, with a displaced Be atom 2.1 Å from it. Nearest to the guest are 2 O at 1.88 to 1.96 Å and 2 Be at 2.07 to 2.23 Å."}, "B": {"r2SCAN_energy_eV": 0.12, "is": "Au 0.6 Å from a site of Be, with a displaced Be atom 2.2 Å from it. Nearest to the guest are 2 O at 1.94 to 1.95 Å, 2 Be at 2.16 to 2.30 Å and 2 O at 2.41 Å."}, "C": {"r2SCAN_energy_eV": 0.22, "is": "Au on a site of Be, with a displaced Be atom 2.1 Å from it. Nearest to the guest are 4 O at 2.04 to 2.15 Å and 1 Be at 2.12 Å."}, "D": {"r2SCAN_energy_eV": 0.28, "is": "Au on a site of Be, with a displaced Be atom 2.1 Å from it. Nearest to the guest are 4 O at 2.07 to 2.21 Å and 1 Be at 2.08 Å."}, "E": {"r2SCAN_energy_eV": 0.42, "is": "Au 0.9 Å from a site of Be, with a displaced Be atom 2.1 Å from it. Nearest to the guest are 2 O at 1.90 to 1.91 Å and 2 Be at 2.12 to 2.19 Å."}}, "hops": [{"hop": 1, "between": ["E", "A"], "largest_moves": "Au by 1.6 Å, Be by 1.2 Å and Be by 1.1 Å", "r2SCAN_energies_along_it_eV": [0.42, 0.77, 0.97, 1.17, 0.84, 0.13, 0.0], "is_the_highest": true}, {"hop": 2, "between": ["A", "A"], "largest_moves": "Au by 1.0 Å and Be by 1.0 Å", "r2SCAN_energies_along_it_eV": [0.0, 0.34, 0.93, 0.31, 0.0]}], "a_sequence_of_hops_that_repeats": [1, 1, 2], "at_the_highest_saddle": "Nearest to the guest are 2 O at 1.96 to 1.98 Å, 3 Be at 2.09 to 2.22 Å and 2 O at 2.26 to 2.42 Å."}, "r2SCAN_as_relaxed_by_sites_in_the_supercell_eV": {"144": 1.18, "432": 1.17, "144, for the larger cell's form and saddle": 1.18}, "structures": {"about": "The cells are the host's r²SCAN ones. The atoms are those within 4.5 Å of the guest, in Å from it, as r²SCAN relaxed them. The saddle needn't lie beside the lowest form.", "space_group": "P6_3mc (186)", "conventional_cell_ang": [[2.69, 0.0, 0.0], [-1.345, 2.33, 0.0], [0.0, 0.0, 4.37]], "supercell_ang": [[0.0, 13.979, 0.0], [-12.106, 6.99, 0.0], [0.0, 0.0, 17.479]], "lowest_form": ["Au 0.00 0.00 0.00", "O 0.87 -0.50 1.59", "O -1.21 0.70 -1.37", "Be 1.00 -0.58 -1.72", "Be -1.24 0.71 1.71", "Be -2.36 -0.27 -0.70", "Be -0.95 2.18 -0.70", "O 0.60 -2.05 -1.39", "O 2.07 0.51 -1.39", "O -2.34 -0.25 1.03", "O -0.95 2.15 1.03", "Be 0.59 -2.01 1.68", "Be 2.03 0.50 1.68", "Be -0.83 -2.63 -0.67", "Be 1.86 2.04 -0.67", "O -0.82 -2.61 0.99", "O 1.85 2.01 0.99", "O -2.18 -1.82 -1.21", "O 0.48 2.80 -1.21", "Be -0.95 0.55 -2.94", "Be -2.20 -1.84 1.55", "Be 0.50 2.82 1.55", "O 0.54 -0.31 -3.25", "O -0.90 0.52 3.22", "Be 1.91 -2.72 -0.67", "Be 3.31 -0.30 -0.67", "O 1.89 -2.70 0.97", "O 3.29 -0.29 0.97", "Be 0.54 -0.31 3.64", "Be 0.50 -2.08 -3.01", "Be 2.05 0.61 -3.01", "O 0.50 -1.97 3.31", "O 1.95 0.55 3.31", "O -3.65 0.51 -1.21", "O -2.27 2.91 -1.21", "O 3.21 -1.85 -1.23", "Be 3.21 -1.85 1.53", "Be -2.27 2.91 1.55", "Be -3.66 0.51 1.55", "Be -2.21 -1.85 -2.87", "Be 0.50 2.83 -2.87", "O -2.22 -0.30 -3.43", "O -0.85 2.07 -3.43", "Be -3.59 2.07 -0.67", "O -3.58 2.07 0.99", "O -2.19 -1.84 3.19", "O 0.50 2.81 3.19", "Be -2.22 -0.30 3.76", "Be -0.85 2.08 3.76", "O -0.84 -4.18 -1.20", "O 3.20 2.82 -1.20", "O -0.88 -2.66 -3.44", "O 1.87 2.10 -3.44", "Be -3.54 -2.62 -0.66", "Be 0.50 4.38 -0.66"], "highest_saddle": ["Au 0.00 0.00 0.00", "O 0.24 -1.05 -1.64", "O -1.17 0.03 1.60", "Be -1.17 -0.02 -1.73", "Be 0.03 -1.06 1.87", "Be 2.14 0.26 -0.56", "O 2.02 0.19 1.00", "O -1.05 1.66 -1.41", "Be 0.34 2.40 -0.71", "Be 0.30 -2.42 -0.78", "Be -1.05 1.65 1.69", "O 0.34 2.36 1.00", "O 0.30 -2.40 1.03", "O 1.75 1.65 -1.25", "Be 1.76 1.65 1.57", "O -2.47 -0.80 -1.37", "Be -2.50 -0.80 1.64", "Be 0.41 -0.85 -3.14", "Be -2.38 -2.33 -0.70", "O 3.09 -0.75 -1.23", "Be -2.37 2.35 -0.70", "O 0.36 -0.81 3.33", "O -2.37 -2.31 0.97", "O -2.34 2.34 0.97", "O -1.05 -3.15 -1.24", "O -1.08 0.04 -3.40", "Be 3.13 -0.76 1.56", "Be -1.03 1.72 -3.02", "Be -1.06 -3.16 1.53", "Be 1.70 1.59 -2.91", "O 1.68 -3.12 -1.22", "Be -3.73 0.02 -0.70", "O -1.01 1.65 3.30", "O -3.73 0.01 0.97", "Be 1.69 -3.11 1.54", "O 1.70 0.03 -3.46", "Be 3.02 -2.32 -0.67", "Be -1.06 0.04 3.75", "O 3.02 -2.30 0.98", "O 1.68 1.59 3.20", "Be 3.09 2.44 -0.67", "Be -2.54 -0.86 -3.02", "O 3.08 2.43 0.98", "Be 1.71 0.02 3.74", "O 0.34 3.92 -1.22", "O -2.45 -0.81 3.29", "O 0.36 2.37 -3.45", "O -3.71 1.57 -1.23", "Be 0.34 3.93 1.52", "Be 3.04 -0.76 -2.89", "O 0.33 -2.41 -3.53", "Be -3.70 1.56 1.52", "Be -1.03 -3.13 -2.91", "Be 0.35 2.38 3.76", "O 3.05 -0.77 3.19", "Be 0.35 -2.38 3.80"]}, "warnings_in_any_run_including_those_set_aside": {"cutoff_below_recommended": "The cutoff of 420 eV is below the recommended 500 eV.", "neb_end_point": "The first end point has a residual force of 0.15 eV/Å, so the barrier from this end point is underestimated."}, "run_times": ["a first look at one charge, with several r²SCAN relaxations side by side, in our DFT code (145 atoms): 199 s on 16 vCPUs (AMD EPYC).", "a stretch of the search, which is many r²SCAN relaxations and elastic bands, in our DFT code, 4 runs (145 to 433 atoms): 256 to 6,373 s each on 16 vCPUs (AMD EPYC).", "r²SCAN single point, in our DFT code, 2 runs (145 atoms): 19 s each on 16 vCPUs (AMD EPYC).", "r²SCAN single point, at the higher cutoff and on the finer mesh, in our DFT code, 5 runs (433 atoms): 85 to 210 s each on 16 vCPUs (AMD EPYC, Intel Xeon).", "relaxations in r²SCAN and then in HSE06, in our DFT code, 2 runs (145 atoms): 91 to 100 s each on 16 vCPUs (AMD EPYC).", "elastic bands in r²SCAN and then in HSE06, with their ends' relaxations, in our DFT code, 3 runs (145 atoms): 401 to 422 s each on 16 vCPUs (AMD EPYC).", "HSE06 single point, in our DFT code (145 atoms): 48 s on 16 vCPUs (AMD EPYC).", "r²SCAN single points that test a closed shell against spin-polarised states, in our DFT code, 3 runs (145 to 433 atoms): 52 to 184 s each on 16 vCPUs (AMD EPYC)."]}